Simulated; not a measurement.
{"formula": "RbYBe2Cl8", "space_group": "R-3", "property": "band gap", "method": {"name": "HSE06, without phonons or spin–orbit coupling, but for the values that name the coupling", "program": "dft"}, "notes": ["HSE06's band edges were sought on its k-mesh, at points where the ground state's bands lie at or near their edges, and where its own levels pointed to a narrower gap. So a place that symmetry doesn't fix is usually taken from those bands, and is only rough.", "Coordinates of k are in the reciprocal axes of the conventional cell."], "structure": {"cell": {"a": 6.126, "c": 26.789}, "sites": [["Rb", "3a", 0, 0, 0], ["Y", "3b", 0, 0, 0.5], ["Be", "6c", 0, 0, 0.2523], ["Cl", "6c", 0, 0, 0.3243], ["Cl", "18f", -0.0095, 0.3103, 0.2247]], "relaxed_in": "r²SCAN+rVV10", "starting_structure": "a calculated one from the Alexandria database"}, "values": {"band_gap_eV": 5.28, "gap_type": "indirect", "valence_top_at": "near k = (0.31, 0.33, 0.68)", "conduction_bottom_at": "zone-boundary point k = (0, 0.5, 1)", "least_direct_gap_eV": 5.33, "least_direct_gap_at": "near k = (0.64, −0.33, 0.24)", "band_gap_with_spin_orbit_eV": 5.27}, "ground_state": {"method": "r²SCAN+rVV10", "program": "dft", "energy_above_hull_meV_per_atom": 30, "band_gap_eV": 4.34, "magnetic_order": "none"}, "notes_on_the_results": {"notes": ["The gap with spin–orbit coupling is HSE06's, less the 0.01 eV that the coupling takes from the gap in r²SCAN on this structure."], "on_the_method": {"known_error": "In our tests on ten ionic halides to which it gave 4 to 6 eV, HSE06 was 1.1 to 2.6 eV narrower than the measured band gap."}}, "run_times": {"this_property": ["HSE06 single point with band energies (12 atoms, 25 k-points, bands at 5 k-points): 21 s on 16 vCPUs (Intel Xeon).", "r²SCAN single point, 2 runs (12 atoms): 4 s (32 k-points) and 18 s (196 k-points) on 4 vCPUs.", "r²SCAN single point with band energies, 3 runs (12 atoms, 32 k-points): from 10 s to 16 s (both of those: bands at 52 k-points) on 4 vCPUs, summing to 40 s.", "r²SCAN+SOC single point with band energies (12 atoms, 32 k-points, with a search for the band edges over many further k-points): 10 s on 16 vCPUs (Intel Xeon).", "Together these used 12 vCPU-minutes.", "Of these, the runs added for a study of the band edges with spin–orbit coupling (methods run: r²SCAN, r²SCAN+SOC) used 6.8 vCPU-minutes.", "A calculation may also rest on runs that weren't added for it."]}}